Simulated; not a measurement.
{"material": "amorphous Ba₄₀B₃₄Si₂₆ oxide", "nominal_atomic_percent": {"B": 13.99, "Ba": 16.46, "O": 58.85, "Si": 10.7}, "how_its_cells_were_made": "The learned potential PET-MAD-S 1.6 cooled 6 melts of about 100 atoms (starting temperature 4100 to 4500 K) at 110 to 120 K/ps, with its pressure corrected to DFT's, to 45% of their starting temperature, and then to 300 K in a few ps. VASP, in r²SCAN+rVV10 without spin, then relaxed each glass's atoms and volume at 0 K. Springs kept the hot anions from pairing. So fast a quench leaves more disorder than a real glass has, and the composition may really crystallise or unmix.", "caution": "Some of these results are doubtful; see the notes after them.", "cell": "Number 3 of 6. One cell's values scatter about the glass's.", "atoms_in_the_cell": {"B": 14, "Ba": 16, "O": 57, "Si": 10}, "structure": {"method": "A learned potential's quench, last relaxed in r²SCAN+rVV10 by our DFT code.", "cubic_cell_side_angstrom": 11.549, "positions_angstrom": {"B": [[8.84, 2.33, 8.62], [1.09, 8.15, 6.34], [7.04, 7.37, 4.42], [4.46, 3.65, 0.49], [0.14, 6.33, 11.29], [0.25, 7.56, 8.31], [4.85, 11.04, 10.66], [9.3, 3.73, 3.58], [11.26, 1.68, 11.17], [11.26, 2.74, 8.99], [2.07, 9.62, 2.42], [7.22, 10.22, 10.3], [7.3, 0.36, 5.25], [8.15, 0.25, 2.91]], "Ba": [[10.04, 5.37, 6.73], [4.02, 6.96, 2.27], [5.98, 4.42, 9.12], [6.1, 3.8, 4.56], [8.05, 2.28, 0.36], [11.15, 0.72, 3.74], [0.66, 3.96, 1.42], [2.02, 10.61, 8.2], [8.78, 6.94, 10.45], [3.29, 6.19, 6.49], [4.72, 9.62, 5.2], [6.28, 0.55, 7.98], [2.84, 2.68, 9.78], [10.47, 10.34, 0.37], [9.04, 9.24, 7.04], [2.85, 0.78, 1.59]], "O": [[5.83, 5.31, 6.61], [0.31, 8.71, 7.5], [5.01, 11.07, 0.52], [8.77, 8.43, 1.02], [11.46, 1.34, 8.44], [1.51, 9.98, 10.78], [7.19, 10.71, 5.9], [10.74, 11.21, 6.39], [5.03, 4.9, 0.92], [10.09, 1.1, 10.88], [11.11, 2.28, 6.11], [1.06, 10.52, 2.47], [6.8, 0.17, 2.4], [7.66, 2.43, 9.22], [3.43, 5.35, 9.26], [9.89, 3.21, 8.81], [7.61, 7.16, 5.68], [9.95, 3.11, 2.68], [10.66, 5.71, 0.26], [2.07, 1.72, 6.97], [0.2, 2.74, 10.34], [6.73, 6.7, 1.42], [5.2, 2.83, 11.25], [7.19, 4.1, 2.22], [8.15, 9.76, 9.48], [9.01, 1.34, 7.61], [1.61, 3.94, 5.7], [0.26, 7.73, 11.21], [7.63, 6.5, 8.13], [0.49, 1.41, 0.71], [3.9, 0.14, 10.02], [1.94, 8.5, 1.5], [4.49, 2.55, 7.64], [10.64, 7.01, 8.63], [7.96, 7.84, 3.49], [5.74, 7.2, 4.16], [4.01, 0.12, 6.59], [1.27, 5.59, 10.84], [0.57, 7.0, 5.88], [3.27, 9.72, 3.01], [9.18, 0.22, 2.08], [6.58, 1.45, 5.51], [5.85, 10.31, 9.96], [7.45, 4.87, 11.23], [5.42, 7.87, 7.08], [7.52, 10.79, 0.01], [3.3, 4.78, 3.89], [6.34, 9.17, 1.84], [2.9, 7.59, 10.82], [1.68, 2.54, 3.42], [8.33, 0.44, 4.25], [3.16, 3.4, 0.79], [1.53, 7.08, 8.65], [2.29, 8.72, 6.13], [3.72, 2.44, 5.06], [8.84, 4.27, 4.62], [0.6, 3.64, 8.13]], "Si": [[10.54, 1.03, 7.12], [1.69, 8.56, 11.43], [2.57, 3.45, 4.38], [0.96, 2.88, 6.74], [3.7, 1.69, 6.53], [6.43, 10.66, 1.23], [7.56, 8.03, 1.93], [2.36, 6.34, 9.87], [6.69, 5.08, 1.07], [6.54, 6.74, 6.94]]}}, "density": {"method": "The volume that VASP's r²SCAN+rVV10 gave after the learned potential's quench.", "known_error": "It was 4% from the measured density (root mean square) in 45 oxide glasses and dense films.", "g_per_cm3": 3.82}, "thermal_conductivity": {"method": "Calculated by the harmonic theory of Allen and Feldman, in r²SCAN+rVV10 without spin, by our plane-wave PAW DFT code. That relaxed the cell's atoms again at its volume, to 0.003 eV/Å, and found its force constants by perturbation theory, at 500 eV and Γ. They were interpolated to 4×4×4 wavevectors, with the long-ranged forces of the Born charges. A mode's diffusivity sums its couplings to the others by the heat flux, and we gave that sum's delta function a Gaussian's standard deviation of 1.3 meV, which is four spacings of the lower half of the modes. The modes have Bose–Einstein statistics, and the structure is frozen at every temperature. Anharmonicity, the long free paths of sound waves, any electrons' heat and a film's interfaces are left out.", "known_error": "It usually reads low, and it failed its check on films. For about 55 bulk oxide glasses at room temperature, it gave a median 0.8 of the measured value, and 0.65 to 1.1 for eight in ten. About a quarter of those were measured as diffusivities, which we multiplied by our own heat capacities. For 19 oxide and nitride films the median was 0.8 too, but that range was 0.5 to 1.6, and it predicted the changes between one laboratory's films no better than assuming none. In–Zn and In–Ga–Zn oxides read 0.45 to 0.75, and no oxide of Hf or Zr could be checked. Other temperatures are nearly unchecked, and the cold values can be much lower still, as Si₃N₄'s was at 100 K.", "at_300_k_w_per_m_k": 0.338, "along_x_y_and_z_at_300_k_w_per_m_k": [0.333, 0.325, 0.355], "by_temperature_w_per_m_k": {"100 K": 0.252, "150 K": 0.291, "200 K": 0.313, "250 K": 0.327, "300 K": 0.338, "400 K": 0.353, "500 K": 0.364, "600 K": 0.371}}, "dielectric_response": {"method": "Perturbation theory in r²SCAN+rVV10 by our DFT code, on a shifted 2×2×2 mesh, with the ions' part from the harmonic modes at Γ. One soft mode can dominate that part in a cell.", "known_error": "These weren't themselves checked against measurements. In 356 oxide cells both constants were a median 2% above those of a method in VASP, whose static constant erred by about 25% against measured oxides. That one was 1.6 to 1.8 times too high for five of nine films with much La or Zr, and only 0.4 to 0.6 of the four highest measured constants, those of Nb₂O₅, SrTa₂O₆, LaLuO₃ and a bismuth borate.", "electronic_dielectric_constant": 2.66, "static_dielectric_constant": 8.95, "mean_born_charges_e": {"B": 2.01, "Ba": 2.62, "O": -1.76, "Si": 3.0}}, "notes_on_the_results": {"caution": ["In this cell, as last relaxed in r²SCAN+rVV10 by our DFT code, boron has only two neighbours within 2 Å at 1 of 14 sites. The learned potential's fast quench often leaves such atoms, which a real glass needn't have. In r²SCAN+rVV10, cells with them typically have a harmonic mode at 1,800 to 2,100 cm⁻¹, which cells without them lack."]}, "run_times": ["r²SCAN+rVV10 relaxation, perturbation theory with a field and Allen–Feldman sums in our DFT code (97 atoms): 446 s on 16 vCPUs (AMD EPYC)."]}